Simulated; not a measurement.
{"formula": "CaAgAu2Zn2", "space_group": "P-3m1", "property": "Bader charges", "method": {"name": "r²SCAN, with Bader's analysis of the density", "program": "our DFT code", "known_error": "In our tests on over 100 crystals, our DFT code's and VASP's mean charges of an element differed by 0.01 e in the median, and by about 0.3 e at most, in perchlorates, where our DFT code's match a calculation with all the electrons."}, "notes": ["A Bader charge is not an oxidation state: in a salt it's usually smaller, and in an alloy it also counts how the atoms share the space.", "Our own script averages the atoms' charges, and gives any maximum of the density on a bond between two like atoms of a non-metal or metalloid to those atoms.", "Electrons between the atoms, as in an electride, count as an atom's unless the density has a maximum there.", "The values leave out spin–orbit coupling."], "values": {"mean_charges_e": {"Ca": 1.45, "Ag": -0.05, "Au": -1.03, "Zn": 0.33}, "mean_basin_volumes_Å3": {"Ca": 13.8, "Ag": 17.9, "Au": 26.7, "Zn": 14.8}}, "structure": {"cell": {"a": 4.469, "c": 6.63}, "sites": [["Ca", "1a", 0, 0, 0], ["Ag", "1b", 0, 0, 0.5], ["Au", "2d", "1/3", "2/3", 0.2765], ["Zn", "2d", "1/3", "2/3", 0.6896]], "relaxed_in": "r²SCAN", "starting_structure": "a calculated one from the Alexandria database"}, "ground_state": {"method": "r²SCAN", "program": "our DFT code", "energy_above_hull_meV_per_atom": 8, "magnetic_order": "none"}, "run_times": {"this_property": ["Our DFT code, r²SCAN single point with Bader charges (6 atoms, 972 k-points): 22 s on 4 vCPUs (AMD EPYC)."]}}